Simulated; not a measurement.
{"property": "cleavage", "host": "AuAl2", "host_structure": "fluorite-type", "plane": "(1 1 0)", "series": ["The cleavage of fluorite-type AuAl2", "The cleavage of fluorite-type crystals on (1 1 0)"], "definition": "The work of separation is the energy to part the crystal at a cut, per unit area, and so is the sum of the two new faces' energies. The rigid one moves the two sides apart with no atom relaxed, and the traction is its slope with the opening. The cut is the one with the lowest relaxed work that was found in the plane's own cell, and the lowest work also counts any wider cell that was searched. Griffith's toughness is the stress intensity at which a sharp mode-I crack on this plane releases the lowest work, by anisotropic elasticity in plane strain. It is given as a range over the directions of the crack's front. It leaves out lattice trapping and plastic flow, so a ductile metal's real toughness is far higher. The z axis is the plane's normal, so a slab's upper face is (1 1 0).", "method": "r²SCAN in VASP 6.6.1 (a patched build), on 24 atoms that are 17.0 Å thick, in a cell of 4.25 × 6.01 Å, with about 12.5 Å of vacuum once they're apart. The learned potential PET-MAD ranked 3 cuts of the plane's own cell, and searched the lowest for other forms, in 92 relaxations from shakes and bursts of heat. It searched 3 doubled cells likewise, for reconstructions and stepped cuts, in 1024 more. r²SCAN then relaxed the starts that are listed, and every value and structure here is DFT's. No atom was added or removed, and a reconstruction of a longer period would be missed. Proposed forms in which a layer peels off were left out, since in a metastable crystal they begin another phase. So were clean faces on which the search's heat or hard shakes had put an atom on another element's site, or sunk one metal below another, which takes diffusion. The slab's middle, with 6 of its atoms, was held as in the crystal. The rest was relaxed on 32 k-points, and the energy is on 80 k-points, with Methfessel–Paxton smearing of 0.2 eV and, where its faces differ, a dipole correction. A relaxation had that only if the slab has a gap and its two vacuum levels differ by over 1 eV. The closed cell has the same points in the plane, and its cut was opened by lengthening its third vector, with fewer points along that as it opens, which can move the curve's tail by up to 3% of the work. All values are from plane waves to 600 eV and the PAW datasets Au_sv_GW and Al. Stresses were corrected for the basis's Pulay stress. The clean cells were run without spin. PBEsol, RPBE and r²SCAN+rVV10 repeated the key energies, and the traction at r²SCAN's peak, as single points on its structures, strained to their own lattices, but for r²SCAN+rVV10, which is on r²SCAN's. The other functionals had the starting moments of r²SCAN's magnetic states, and tried no others. Bader's charges are from critic2. Neighbours are listed out to 3.17 Å, or to 1.22 times the nearest one's distance if that is more, and gaps are those on the k-mesh. There is no spin–orbit coupling, zero-point motion or temperature.", "known_errors": "The main method missed its check against published measurements, most of them taken from abstracts or at second hand: Griffith's toughness was off by 64% (1.3 MPa√m) at the median of 12 measured planes of metallic crystals, and too low in 9, as plastic flow adds to the real one, and the order was right in 60% of the pairs whose measurements differ by over 30%. The plane of lowest toughness was one that is seen to cleave most readily in 36 of 47 crystals. In a sample of planes, a finer k-mesh or a thicker slab moved the work by under 1%, but by 3% where a face reconstructs deeply. Single points in a second code, our DFT code, on the same structures gave most works within 2%, and all within about 4%. With dispersion a slab still attracts its images: twice the vacuum raised such functionals' works by up to 0.013 J/m², which is 3% of a layered crystal's. A harder search of the wider cells was then added wherever a wider form competes, except in metallic elements, but such a plane may have a still lower one. The traction is that of the cut of the lowest rigid work, and on the learned potential another cut's peak is over 10% lower in 4% of planes.", "rigid_work_of_separation_J_per_m2": {"r2SCAN": 2.67, "PBEsol": 2.67, "RPBE": 2.04, "r2SCAN+rVV10": 3.03}, "relaxed_work_of_separation_J_per_m2": {"r2SCAN": 2.66, "PBEsol": 2.66, "RPBE": 2.03, "r2SCAN+rVV10": 3.01}, "agreement_on_the_lowest_work": "The methods span 0.98 J/m², or 38% of their mean size.", "peak_traction_GPa": {"r2SCAN": 18.8, "PBEsol": 18.4, "RPBE": 15.4, "r2SCAN+rVV10": 19.5}, "agreement_on_the_traction": "The methods span 4.1 GPa, or 23% of their mean size.", "opening_at_the_peak_r2SCAN_ang": 0.6, "Griffith_toughness_r2SCAN_MPa_sqrt_m": [0.56, 0.6], "stiffness_along_the_normal_r2SCAN_GPa": 183, "cut": {"bonds_broken_in_the_cell": "4 Au–Al of 2.60 Å, 4 Al–Al of 3.00 Å", "outermost_atoms": "1 Au + 2 Al on both faces", "gap_between_its_atomic_planes_ang": 2.12, "bonds_broken_per_nm2": 31.4, "rigid_work_per_broken_bond_r2SCAN_eV": 0.53}, "perfect_crystal_r2SCAN": {"space_group": "Fm-3m (225)", "conventional_cell_to_which_the_indices_refer": {"a_ang": 6.006}, "atoms": [{"element": "Au", "neighbours_ang": "8 Al at 2.600", "bader_charge_e": -3.64}, {"element": "Al", "neighbours_ang": "4 Au at 2.600, 6 Al at 3.003", "bader_charge_e": 1.82}]}, "rigid_opening_r2SCAN": {"columns": ["opening_ang", "energy_J_per_m2", "traction_GPa"], "rows": ["0 | 0.0 | -0.31", "0.15 | 0.074 | 9.47", "0.3 | 0.263 | 15.2", "0.45 | 0.515 | 18.0", "0.6 | 0.792 | 18.8", "0.8 | 1.163 | 18.2", "1.05 | 1.589 | 15.7", "1.4 | 2.035 | 9.74", "1.9 | 2.371 | 4.38", "2.6 | 2.559 | 1.56", "3.6 | 2.643 | 0.41", "apart | 2.669 | –"]}, "starts_on_the_coarser_mesh_r2SCAN": [{"start": "the rigid cut", "work_J_per_m2": 2.66, "ended": "as the one given"}, {"start": "the rigid cut", "cut": {"bonds_broken_in_the_cell": "6 Au–Al of 2.60 Å, 6 Al–Al of 3.00 Å", "outermost_atoms": "1 Al on the upper face and 1 Au + 1 Al on the lower", "shape": "it shares one atomic plane's atoms between the sides"}, "work_J_per_m2": 3.28}, {"start": "the potential's lowest", "cut": {"bonds_broken_in_the_cell": "6 Au–Al of 2.60 Å, 6 Al–Al of 3.00 Å", "outermost_atoms": "1 Al on the upper face and 1 Au + 1 Al on the lower", "shape": "it shares one atomic plane's atoms between the sides"}, "work_J_per_m2": 3.28}, {"start": "a shake of the best", "work_J_per_m2": 2.66}, {"start": "the potential's lowest", "cells": 2, "work_J_per_m2": 2.66}], "relaxed_slab_r2SCAN": {"work_function_eV": 4.64, "outermost_atoms_of_either_face": [{"element": "Al", "depth_ang": 0.0, "moved_outwards_ang": -0.01, "moved_sideways_ang": 0.01, "neighbours_ang": "2 Au at 2.596, 1 Au at 2.612, 1 Al at 2.984, 2 Al at 3.000, 1 Al at 3.021", "bader_charge_e": 1.33}, {"element": "Au", "depth_ang": 0.05, "moved_outwards_ang": -0.06, "moved_sideways_ang": 0.0, "neighbours_ang": "2 Al at 2.565, 4 Al at 2.596", "bader_charge_e": -2.73}, {"element": "Al", "depth_ang": 2.12, "moved_outwards_ang": -0.01, "moved_sideways_ang": 0.01, "neighbours_ang": "1 Au at 2.565, 3 Au at 2.596, 1 Al at 2.983, 4 Al at 3.001, 1 Al at 3.023", "bader_charge_e": 1.82}, {"element": "Au", "depth_ang": 2.13, "moved_outwards_ang": -0.02, "moved_sideways_ang": 0.0, "neighbours_ang": "6 Al at 2.595, 2 Al at 2.612", "bader_charge_e": -3.56}], "structure": {"cell_ang": [[4.247, 0.0, 0.0], [0.0, 6.006, 0.0], [0.0, 0.0, 27.4]], "atoms_ang": ["Au 4.247 6.006 6.310", "Al 2.123 1.492 6.264", "Al -2.123 -7.498 6.264", "Au 6.370 9.008 8.395", "Al 4.247 4.494 8.382", "Al 0.000 -4.494 8.382", "Au 8.493 12.011 10.496", "Al 6.370 7.498 10.506", "Al 2.123 -1.492 10.506", "Au 10.616 15.014 12.620", "Al 8.493 10.510 12.620", "Al 4.247 1.501 12.620", "Au 12.740 18.017 14.743", "Al 10.616 13.513 14.743", "Al 6.370 4.504 14.743", "Au 14.863 21.019 16.867", "Al 12.740 16.506 16.857", "Al 8.493 7.516 16.857", "Au 16.986 24.022 18.968", "Al 14.863 19.508 18.981", "Al 10.616 10.520 18.981", "Au 19.110 27.025 21.053", "Al 16.986 22.512 21.099", "Al 12.740 13.522 21.099"]}}, "run_times": ["r²SCAN relaxation of the crystal, in VASP (3 atoms): 247 s on 16 vCPUs (AMD EPYC).", "a search of cuts and their faces on the learned potential PET-MAD (24 atoms): 297 s on 16 vCPUs (AMD EPYC).", "r²SCAN relaxation of a slab, in VASP, 5 runs (24 to 48 atoms): 604 to 5,945 s each on 32 vCPUs (AMD EPYC, Intel Xeon).", "r²SCAN relaxation of a slab, from a shake, in VASP (24 atoms): 764 s on 32 vCPUs (AMD EPYC).", "r²SCAN single point of a slab, in VASP, 4 runs (24 atoms): 415 to 496 s each on 32 vCPUs (AMD EPYC, Intel Xeon).", "r²SCAN single point of the closed cell, in VASP (24 atoms): 524 s on 32 vCPUs (AMD EPYC).", "r²SCAN single point of a partly opened cut, in VASP, 10 runs (24 atoms): 445 to 804 s each on 32 vCPUs (AMD EPYC, Intel Xeon).", "PBEsol relaxation of the crystal, in VASP (3 atoms): 29 s on 16 vCPUs (AMD EPYC).", "PBEsol single point of the closed cell, in VASP (24 atoms): 229 s on 32 vCPUs (Intel Xeon).", "PBEsol single point of a slab, in VASP, 2 runs (24 atoms): 347 to 490 s each on 32 vCPUs (AMD EPYC).", "PBEsol single point of a partly opened cut, in VASP (24 atoms): 483 s on 32 vCPUs (AMD EPYC).", "RPBE relaxation of the crystal, in VASP (3 atoms): 33 s on 16 vCPUs (AMD EPYC).", "RPBE single point of the closed cell, in VASP (24 atoms): 201 s on 32 vCPUs (AMD EPYC).", "RPBE single point of a slab, in VASP, 2 runs (24 atoms): 367 to 382 s each on 32 vCPUs (AMD EPYC, Intel Xeon).", "RPBE single point of a partly opened cut, in VASP (24 atoms): 380 s on 32 vCPUs (AMD EPYC).", "r²SCAN+rVV10 single point of the closed cell, in VASP (24 atoms): 635 s on 32 vCPUs (AMD EPYC).", "r²SCAN+rVV10 single point of a slab, in VASP, 2 runs (24 atoms): 597 to 689 s each on 32 vCPUs (AMD EPYC).", "r²SCAN+rVV10 single point of a partly opened cut, in VASP (24 atoms): 859 s on 32 vCPUs (AMD EPYC).", "a search of faces in a wider cell on the learned potential PET-MAD, 6 runs (48 atoms): 452 to 1,169 s each on 16 vCPUs (AMD EPYC, Intel Xeon).", "r²SCAN phonons and stiffness of the unstrained crystal, in VASP (24 atoms): 1,715 s on 32 vCPUs (AMD EPYC)."]}